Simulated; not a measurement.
{"formula": "Al2SeO6", "space_group": "Pnnm", "property": "relaxed structure and formation energy", "method": {"name": "r²SCAN", "program": "dft", "known_error": "On oxides and halides in our tests, it missed measured formation enthalpies by 0.07 eV per atom and volumes by 1% on average. Its competing phases and elements may have used any of our builds. Put on one zero, their energies agreed within 0.13 meV per atom in nine of ten, but about one magnetic run in fifty ended in another state."}, "notes": ["A learned potential took the relaxation's first steps, and DFT finished it. No distortion of lower symmetry was looked for, except any that an order of spins or orbitals brings, so the crystal may be unstable against one.", "The hull is built from a list of measured and predicted phases of these elements, in the same method. Most of those were relaxed by a learned potential and then loosely by DFT, which in a few left the potential's cell as it was.", "A label such as O1 counts that element's sites, in the structure's order.", "The formation energy is relative to fcc Al, trigonal Se and O₂ molecules.", "Our list of phases has no other structure of this formula, so none was compared.", "The gap in r²SCAN is typically 20 to 30% too narrow, by our tests."], "structure": {"cell": {"a": 4.474, "b": 4.775, "c": 7.928}, "sites": [["Al", "4e", 0, 0, 0.1912], ["Se", "2c", 0, 0.5, 0], ["O", "4g", 0.1995, 0.1852, 0], ["O", "8h", 0.2257, 0.6632, 0.163]], "relaxed_in": "r²SCAN", "before_relaxation": {"source": "a calculated one from the Alexandria database", "space_group": "Pnnm", "cell": {"a": 4.541, "b": 4.833, "c": 8.019}, "sites": [["Al", "4e", 0, 0, 0.1916], ["Se", "2c", 0, 0.5, 0], ["O", "4g", 0.1987, 0.1838, 0], ["O", "8h", 0.2259, 0.6645, 0.1639]]}}, "values": {"formation_energy_eV_per_atom": -2.082, "energy_above_hull_meV_per_atom": 38, "cohesive_energy_eV_per_atom": 5.05, "band_gap_eV": 3.47, "gap_is_direct": true, "least_direct_gap_eV": 3.47, "density_g_per_cm3": 4.49, "volume_Å3_per_atom": 9.41, "magnetic_order": "none", "dimensions_of_bonding": 3, "is_polar": false, "nearest_neighbours_Å": {"Se–O": 1.75, "Al–O": 1.86}, "neighbours": {"Al": "6 O (2 at 1.86, 2 at 1.91 and 2 at 1.97 Å) [AlO₆ octahedron, angles 77 to 103°]", "Se": "6 O (2 at 1.75 and 4 at 1.82 Å) [SeO₆ octahedron, angles 85 to 95°]", "O1": "1 Se at 1.75 Å and 2 Al at 1.97 Å", "O2": "1 Se at 1.82 Å and 2 Al at 1.86 and 1.91 Å"}, "shortest_distances_of_other_pairs_Å": {"Al–Al": 3.03}, "lowest_mixture_of_other_formulas": [{"formula": "Al2(SeO4)3", "space_group": "R-3", "share_of_atoms": 0.63, "formation_energy_eV_per_atom": -1.421, "structure_is_from": "the Materials Project"}, {"formula": "Al2O3", "space_group": "R-3c", "share_of_atoms": 0.37, "formation_energy_eV_per_atom": -3.308, "structure_is_from": "the Materials Project"}], "energy_above_that_mixture_meV_per_atom": 38}, "notes_on_the_results": {"notes": ["Through its 6 O, Al shares edges with 1 Al and 2 Se, and corners with 4 Al (Al–O–Al 129°) and 2 Se. Through its 6 O, Se shares edges with 4 Al, and corners with 4 Al.", "The relaxed crystal is itself among the listed phases, one from Alexandria.", "No moments survive from a start with parallel spins.", "The band gap is direct, at Γ."]}, "run_times": {"relaxation_and_ground_state": ["The learned potential PET-MAD, first guess at the structure, which DFT may not use (18 atoms): 13 s on 4 vCPUs (AMD EPYC).", "r²SCAN single point, 2 runs (18 atoms): 11 s (75 k-points, spin-polarised) and 13 s (224 k-points) on 4 vCPUs (AMD EPYC).", "r²SCAN relaxation (18 atoms, 75 k-points, 5 steps): 7 s on 16 vCPUs (AMD EPYC).", "r²SCAN single point with band energies (18 atoms, 75 k-points, bands at 92 k-points): 7 s on 16 vCPUs (AMD EPYC).", "r²SCAN single point with band energies (18 atoms, 75 k-points, bands at 4 k-points): 7 s on 4 vCPUs (AMD EPYC).", "Together these used 6.7 vCPU-minutes."]}}